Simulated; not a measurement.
{"formula": "V4OF11", "space_group": "P1", "property": "magnetic ground state among collinear orders", "method": {"name": "r²SCAN+U (U = 1 eV on V)", "program": "dft", "known_error": "On oxides and halides with a U in our tests, it told rightly whether a magnet has a net moment or is an antiferromagnet in 158 of 184, missed measured ordered moments by 0.3 μB on average, and gave an order to 10 of 11 that really have none. Its competing phases and elements may have used any of our builds. Put on one zero, their energies agreed within 0.13 meV per atom in nine of ten, but about one magnetic run in fifty ended in another state."}, "notes": ["The moments are spins alone, and a site's is that within a sphere whose radius is about 0.4 of its atom's shortest bond.", "A label such as V1 counts that element's sites, in the structure's order.", "In our tests on five chlorides and bromides, the gap in r²SCAN with a U was up to 1.5 eV too narrow. We have tested no fluoride, whose gap may be several eV too narrow."], "caution": "Some of these results are doubtful; see the notes after them.", "structure": {"cell": {"a": 5.093, "b": 5.317, "c": 17.023, "alpha": 83.61, "beta": 81.5, "gamma": 61.84}, "sites": [["V", "1a", 0, 0, 0], ["V", "1a", 0.1046, 0.1292, 0.6315], ["V", "1a", 0.2394, 0.2546, 0.2497], ["V", "1a", 0.3666, 0.4115, 0.8817], ["V", "1a", 0.4842, 0.5057, 0.5026], ["V", "1a", 0.6173, 0.6298, 0.1255], ["V", "1a", 0.7534, 0.7805, 0.7531], ["V", "1a", 0.8605, 0.8799, 0.3758], ["O", "1a", 0.2778, 0.6797, 0.9371], ["O", "1a", 0.935, 0.9595, 0.7164], ["F", "1a", 0.0331, 0.0358, 0.2829], ["F", "1a", 0.0258, 0.4073, 0.1588], ["F", "1a", 0.0251, 0.4428, 0.6916], ["F", "1a", 0.1932, 0.8202, 0.5653], ["F", "1a", 0.2088, 0.8546, 0.0914], ["F", "1a", 0.2113, 0.2144, 0.9661], ["F", "1a", 0.25, 0.6742, 0.4101], ["F", "1a", 0.2697, 0.2946, 0.5378], ["F", "1a", 0.4479, 0.071, 0.8197], ["F", "1a", 0.4658, 0.1015, 0.3407], ["F", "1a", 0.4593, 0.4686, 0.2153], ["F", "1a", 0.4937, 0.9165, 0.667], ["F", "1a", 0.531, 0.5453, 0.788], ["F", "1a", 0.554, 0.9331, 0.1881], ["F", "1a", 0.6856, 0.3278, 0.0619], ["F", "1a", 0.6985, 0.7189, 0.4691], ["F", "1a", 0.7205, 0.3384, 0.5942], ["F", "1a", 0.7695, 0.7986, 0.0363], ["F", "1a", 0.7678, 0.1623, 0.9108], ["F", "1a", 0.7772, 0.1967, 0.4382], ["F", "1a", 0.9305, 0.5706, 0.315], ["F", "1a", 0.9744, 0.5824, 0.8424]], "relaxed_in": "r²SCAN+U (U = 1 eV on V)", "starting_structure": "a calculated one from the Materials Project"}, "values": {"magnetic_order": "ferromagnetic", "kind_of_order_is_decided_in_this_method": false, "net_moment_μB_per_formula_unit": 7.0, "magnetisation_T": 0.41, "site_moments_μB": {"V1": 1.44, "V2": 1.44, "V3": 1.53, "V4": 0.89, "V5": 1.53, "V6": 1.53, "V7": 0.89, "V8": 1.53, "O1": -0.19, "O2": -0.19}, "list_of_orders": [{"order": "parallel spins", "energy_meV_per_magnetic_atom": 0}, {"order": "spins opposed in none of the V2–V7 pairs at 3.48 Å, none of the V1–V4 pairs at 3.48 Å, none at 3.68 Å, all of the V4–V7 pairs at 3.70 Å, none of the V3–V8 pairs at 3.70 Å and none of the V2–V5 pairs at 3.73 Å", "energy_meV_per_magnetic_atom": 0.4}, {"order": "spins opposed in none of the V2–V7 pairs at 3.48 Å, none of the V1–V4 pairs at 3.48 Å, none at 3.68 Å, none of the V4–V7 pairs at 3.70 Å, all of the V3–V8 pairs at 3.70 Å and none of the V2–V5 pairs at 3.73 Å", "energy_meV_per_magnetic_atom": 1.2}, {"order": "spins opposed in all of the V2–V7 pairs at 3.48 Å, all of the V1–V4 pairs at 3.48 Å, all at 3.68 Å, all of the V4–V7 pairs at 3.70 Å, all of the V3–V8 pairs at 3.70 Å and all of the V2–V5 pairs at 3.73 Å", "energy_meV_per_magnetic_atom": 43}]}, "ground_state": {"method": "r²SCAN+U", "program": "dft", "energy_above_hull_meV_per_atom": 0}, "notes_on_the_results": {"notes": ["By their coarse meshes of k-points, the list's energies can be several meV off.", "The magnetic order is undecided, since the lowest states are too close to rank with confidence. One of them has opposed spins and no net moment, and the values are for another. The pairs that O or F bridges at over 140° are V–O–V at 3.48 Å (154°); and V–F–V at 3.71 Å (141 to 152°).", "This is the lowest state found from 52 collinear starts. The list's distances and energies, per V, are from rougher runs with fewer k-points, on the structure relaxed from parallel spins. In the rougher runs, an opposed order at +2.4 meV per V has a gap in r²SCAN+U that is 0.08 eV wider than parallel spins'. The list leaves out further states, from +1.6 up.", "The electrons with a U may settle in several states, and this is the lowest that a search found in this cell."]}}